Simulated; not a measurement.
{"material": "amorphous Y₀.₇Hf₀.₃O₁.₂N₀.₃ on GaN", "family": "amorphous insulators on GaN and silicon carbide", "design": {"channel": "GaN", "host": "Y", "guest": "Hf", "share": 0.3, "nitrogen": 0.2}, "what": "one periodic stack of amorphous Y₀.₇Hf₀.₃O₁.₂N₀.₃ and GaN(0001), with two interfaces", "formula": "Ga120Hf13Y30H18N134O59", "method": "Quenched from the melt with the learned potential PET-MAD, and partly relaxed in r²SCAN with the channel's inner planes held. The barriers use this stack's line-up, HSE06 edges for the channel, and dielectric-dependent PBE0 edges for the vibrating glass. The channel is two mirrored halves, whose backs are capped with hydrogen and face each other across a gap.", "check_against_measurements": {"summary": "Barriers for holes were compared with 18 photoemission values from three groups, mostly of simple oxides on GaN. A change of insulator within one group's values was 0.63 eV off, against 1.03 eV for predicting no change, but among the metal oxides alone it was hardly better than predicting no change. Barriers for electrons failed the same check (1.6 eV off, no better than no change), and oxynitrides, the interface's own dipole and the other properties are unchecked.", "properties": {"barrier for holes": {"bar": "missed, with an error in a change of 0.63 eV, where 0.5 was allowed and predicting no change gives 1.03", "least_change_taken_as_resolved": "0.65 eV"}}, "failed": {"barrier for electrons": "an error in a change of 1.63 eV, against a bar of 0.50 and 1.60 for predicting no change"}}, "known_limit": "Against 12 measured cases on GaN and SiC, ten of this method's conduction edges were within about 0.8 eV, as often high as low. MgO's was about 3 eV too low, and that of an oxide of Al and Ti 1.5 eV too high. So a change in the barrier for electrons between insulators was no better than predicting none.", "caveats": ["By our own rule, a cell is partly crystallised if its cations' strongest Bragg peak is over half a perfect crystal's. Glassy ones have 0.15 to 0.4 of it, and some lie between.", "The hybrid's gaps of these glasses can miss those of real films by about 2 eV either way. Silica's is 9.9 eV against a measured 8.9 (Afanas'ev and Stesmans, 2000), and MgO's barriers on GaN are 2.3 eV for holes and 0.1 for electrons, against a measured 1.2 and 2.8 (Supardan and colleagues, 2019)."], "quench_ps": 13.8, "partly_crystallised": false, "strongest_bragg_peak_of_the_cations": 0.285, "barriers_ev": {"electrons": 1.434, "holes": -0.153}, "r2scan_gap_at_one_k_point_ev": 1.716, "largest_force_left_ev_angstrom": 0.063, "structure_from_learned_potential": {"lattice_angstrom": [[9.567, 5.524, 0.0], [-9.567, 5.524, 0.0], [0.0, 0.0, 47.952]], "sites_fractional": [["Ga", 0.0008, 0.5006, 0.586], ["Ga", 0.1641, 0.8333, 0.5844], ["Ga", 0.9919, 0.0002, 0.5852], ["Ga", 0.165, 0.3327, 0.586], ["Ga", 0.3235, 0.6666, 0.5867], ["Ga", 0.3323, 0.1666, 0.5851], ["Ga", 0.4988, 0.5012, 0.5859], ["Ga", 0.6565, 0.83, 0.585], ["Ga", 0.4944, 0.9931, 0.5864], ["Ga", 0.6673, 0.3349, 0.5842], ["Ga", 0.8328, 0.6688, 0.576], ["Ga", 0.8255, 0.1613, 0.5849], ["N", 0.1604, 0.6665, 0.571], ["N", 0.33, 0.9995, 0.5718], ["N", 0.1636, 0.1649, 0.5724], ["N", 0.3312, 0.5016, 0.5729], ["N", 0.4911, 0.8282, 0.5712], ["N", 0.4983, 0.334, 0.5718], ["N", 0.664, 0.6664, 0.571], ["N", 0.8255, 0.9955, 0.5712], ["N", 0.6612, 0.1645, 0.5718], ["N", 0.835, 0.5016, 0.5712], ["N", 0.9989, 0.8372, 0.5708], ["N", 0.9963, 0.3314, 0.5725], ["Ga", 0.1664, 0.6665, 0.5309], ["Ga", 0.3339, 0.0004, 0.5312], ["Ga", 0.1668, 0.167, 0.5314], ["Ga", 0.3328, 0.5006, 0.5318], ["Ga", 0.4981, 0.8327, 0.5311], ["Ga", 0.4995, 0.3334, 0.5311], ["Ga", 0.6638, 0.6667, 0.5299], ["Ga", 0.8323, 0.9994, 0.5309], ["Ga", 0.6656, 0.1654, 0.5312], ["Ga", 0.834, 0.4979, 0.5299], ["Ga", 0.0026, 0.8364, 0.5298], ["Ga", 0.9998, 0.3329, 0.5315], ["N", 0.0, 0.5, 0.5176], ["N", 0.1667, 0.8333, 0.5176], ["N", 0.0, 0.0, 0.5176], ["N", 0.1667, 0.3333, 0.5176], ["N", 0.3333, 0.6667, 0.5176], ["N", 0.3333, 0.1667, 0.5176], ["N", 0.5, 0.5, 0.5176], ["N", 0.6667, 0.8333, 0.5176], ["N", 0.5, 0.0, 0.5176], ["N", 0.6667, 0.3333, 0.5176], ["N", 0.8333, 0.6667, 0.5176], ["N", 0.8333, 0.1667, 0.5176], ["Ga", 0.0, 0.5, 0.4768], ["Ga", 0.1667, 0.8333, 0.4768], ["Ga", 0.0, 0.0, 0.4768], ["Ga", 0.1667, 0.3333, 0.4768], ["Ga", 0.3333, 0.6667, 0.4768], ["Ga", 0.3333, 0.1667, 0.4768], ["Ga", 0.5, 0.5, 0.4768], ["Ga", 0.6667, 0.8333, 0.4768], ["Ga", 0.5, 0.0, 0.4768], ["Ga", 0.6667, 0.3333, 0.4768], ["Ga", 0.8333, 0.6667, 0.4768], ["Ga", 0.8333, 0.1667, 0.4768], ["N", 0.1667, 0.6667, 0.4634], ["N", 0.3333, 1.0, 0.4634], ["N", 0.1667, 0.1667, 0.4634], ["N", 0.3333, 0.5, 0.4634], ["N", 0.5, 0.8333, 0.4634], ["N", 0.5, 0.3333, 0.4634], ["N", 0.6667, 0.6667, 0.4634], ["N", 0.8333, 1.0, 0.4634], ["N", 0.6667, 0.1667, 0.4634], ["N", 0.8333, 0.5, 0.4634], ["N", 0.0, 0.8333, 0.4634], ["N", 1.0, 0.3333, 0.4634], ["Ga", 0.1667, 0.6667, 0.4226], ["Ga", 0.3333, 1.0, 0.4226], ["Ga", 0.1667, 0.1667, 0.4226], ["Ga", 0.3333, 0.5, 0.4226], ["Ga", 0.5, 0.8333, 0.4226], ["Ga", 0.5, 0.3333, 0.4226], ["Ga", 0.6667, 0.6667, 0.4226], ["Ga", 0.8333, 1.0, 0.4226], ["Ga", 0.6667, 0.1667, 0.4226], ["Ga", 0.8333, 0.5, 0.4226], ["Ga", 0.0, 0.8333, 0.4226], ["Ga", 1.0, 0.3333, 0.4226], ["N", 0.0, 0.5, 0.4093], ["N", 0.1667, 0.8333, 0.4093], ["N", 0.0, 0.0, 0.4093], ["N", 0.1667, 0.3333, 0.4093], ["N", 0.3333, 0.6667, 0.4093], ["N", 0.3333, 0.1667, 0.4093], ["N", 0.5, 0.5, 0.4093], ["N", 0.6667, 0.8333, 0.4093], ["N", 0.5, 0.0, 0.4093], ["N", 0.6667, 0.3333, 0.4093], ["N", 0.8333, 0.6667, 0.4093], ["N", 0.8333, 0.1667, 0.4093], ["Ga", 0.0, 0.5, 0.3685], ["Ga", 0.1667, 0.8333, 0.3685], ["Ga", 0.0, 0.0, 0.3685], ["Ga", 0.1667, 0.3333, 0.3685], ["Ga", 0.3333, 0.6667, 0.3685], ["Ga", 0.3333, 0.1667, 0.3685], ["Ga", 0.5, 0.5, 0.3685], ["Ga", 0.6667, 0.8333, 0.3685], ["Ga", 0.5, 0.0, 0.3685], ["Ga", 0.6667, 0.3333, 0.3685], ["Ga", 0.8333, 0.6667, 0.3685], ["Ga", 0.8333, 0.1667, 0.3685], ["N", 0.1667, 0.6667, 0.3551], ["N", 0.3333, 1.0, 0.3551], ["N", 0.1667, 0.1667, 0.3551], ["N", 0.3333, 0.5, 0.3551], ["N", 0.5, 0.8333, 0.3551], ["N", 0.5, 0.3333, 0.3551], ["N", 0.6667, 0.6667, 0.3551], ["N", 0.8333, 1.0, 0.3551], ["N", 0.6667, 0.1667, 0.3551], ["N", 0.8333, 0.5, 0.3551], ["N", 0.0, 0.8333, 0.3551], ["N", 1.0, 0.3333, 0.3551], ["H", 0.3333, 1.0, 0.3339], ["H", 0.1667, 0.1667, 0.3339], ["H", 0.3333, 0.5, 0.3339], ["H", 0.5, 0.8333, 0.3339], ["H", 0.6667, 0.6667, 0.3339], ["H", 0.6667, 0.1667, 0.3339], ["H", 0.8333, 0.5, 0.3339], ["H", 0.0, 0.8333, 0.3339], ["H", 1.0, 0.3333, 0.3339], ["Ga", 0.0081, 0.5033, 0.9961], ["Ga", 0.1691, 0.8365, 0.9971], ["Ga", 0.9976, 0.0013, 0.9994], ["Ga", 0.1663, 0.3329, 0.0078], ["Ga", 0.3368, 0.6774, 0.0006], ["Ga", 0.3373, 0.1691, 0.9997], ["Ga", 0.4965, 0.5004, 0.9961], ["Ga", 0.6654, 0.8398, 0.0006], ["Ga", 0.5023, 0.0087, 0.0014], ["Ga", 0.6696, 0.3357, 0.0064], ["Ga", 0.8354, 0.6707, 0.9983], ["Ga", 0.8339, 0.1718, 0.0002], ["N", 0.1661, 0.6695, 0.0129], ["N", 0.331, 0.0027, 0.0139], ["N", 0.169, 0.1673, 0.0142], ["N", 0.3344, 0.5034, 0.0124], ["N", 0.5021, 0.8402, 0.0146], ["N", 0.5021, 0.3386, 0.0123], ["N", 0.6637, 0.6667, 0.0113], ["N", 0.8336, 0.005, 0.0138], ["N", 0.6724, 0.1729, 0.0155], ["N", 0.8389, 0.5039, 0.0119], ["N", 0.9996, 0.8348, 0.0128], ["N", 0.0012, 0.3371, 0.0137], ["Ga", 0.1663, 0.6676, 0.0534], ["Ga", 0.332, 0.9992, 0.054], ["Ga", 0.1665, 0.1643, 0.055], ["Ga", 0.3358, 0.5027, 0.0545], ["Ga", 0.5007, 0.8344, 0.0546], ["Ga", 0.4986, 0.334, 0.0543], ["Ga", 0.6668, 0.6667, 0.053], ["Ga", 0.8336, 0.0005, 0.0541], ["Ga", 0.6671, 0.1658, 0.0556], ["Ga", 0.8365, 0.5028, 0.054], ["Ga", 0.0008, 0.8334, 0.0533], ["Ga", 0.9981, 0.3341, 0.0548], ["N", 0.0, 0.5, 0.0675], ["N", 0.1667, 0.8333, 0.0675], ["N", 0.0, 0.0, 0.0675], ["N", 0.1667, 0.3333, 0.0675], ["N", 0.3333, 0.6667, 0.0675], ["N", 0.3333, 0.1667, 0.0675], ["N", 0.5, 0.5, 0.0675], ["N", 0.6667, 0.8333, 0.0675], ["N", 0.5, 0.0, 0.0675], ["N", 0.6667, 0.3333, 0.0675], ["N", 0.8333, 0.6667, 0.0675], ["N", 0.8333, 0.1667, 0.0675], ["Ga", 0.0, 0.5, 0.1083], ["Ga", 0.1667, 0.8333, 0.1083], ["Ga", 0.0, 0.0, 0.1083], ["Ga", 0.1667, 0.3333, 0.1083], ["Ga", 0.3333, 0.6667, 0.1083], ["Ga", 0.3333, 0.1667, 0.1083], ["Ga", 0.5, 0.5, 0.1083], ["Ga", 0.6667, 0.8333, 0.1083], ["Ga", 0.5, 0.0, 0.1083], ["Ga", 0.6667, 0.3333, 0.1083], ["Ga", 0.8333, 0.6667, 0.1083], ["Ga", 0.8333, 0.1667, 0.1083], ["N", 0.1667, 0.6667, 0.1217], ["N", 0.3333, 1.0, 0.1217], ["N", 0.1667, 0.1667, 0.1217], ["N", 0.3333, 0.5, 0.1217], ["N", 0.5, 0.8333, 0.1217], ["N", 0.5, 0.3333, 0.1217], ["N", 0.6667, 0.6667, 0.1217], ["N", 0.8333, 1.0, 0.1217], ["N", 0.6667, 0.1667, 0.1217], ["N", 0.8333, 0.5, 0.1217], ["N", 0.0, 0.8333, 0.1217], ["N", 1.0, 0.3333, 0.1217], ["Ga", 0.1667, 0.6667, 0.1625], ["Ga", 0.3333, 1.0, 0.1625], ["Ga", 0.1667, 0.1667, 0.1625], ["Ga", 0.3333, 0.5, 0.1625], ["Ga", 0.5, 0.8333, 0.1625], ["Ga", 0.5, 0.3333, 0.1625], ["Ga", 0.6667, 0.6667, 0.1625], ["Ga", 0.8333, 1.0, 0.1625], ["Ga", 0.6667, 0.1667, 0.1625], ["Ga", 0.8333, 0.5, 0.1625], ["Ga", 0.0, 0.8333, 0.1625], ["Ga", 1.0, 0.3333, 0.1625], ["N", 0.0, 0.5, 0.1758], ["N", 0.1667, 0.8333, 0.1758], ["N", 0.0, 0.0, 0.1758], ["N", 0.1667, 0.3333, 0.1758], ["N", 0.3333, 0.6667, 0.1758], ["N", 0.3333, 0.1667, 0.1758], ["N", 0.5, 0.5, 0.1758], ["N", 0.6667, 0.8333, 0.1758], ["N", 0.5, 0.0, 0.1758], ["N", 0.6667, 0.3333, 0.1758], ["N", 0.8333, 0.6667, 0.1758], ["N", 0.8333, 0.1667, 0.1758], ["Ga", 0.0, 0.5, 0.2166], ["Ga", 0.1667, 0.8333, 0.2166], ["Ga", 0.0, 0.0, 0.2166], ["Ga", 0.1667, 0.3333, 0.2166], ["Ga", 0.3333, 0.6667, 0.2166], ["Ga", 0.3333, 0.1667, 0.2166], ["Ga", 0.5, 0.5, 0.2166], ["Ga", 0.6667, 0.8333, 0.2166], ["Ga", 0.5, 0.0, 0.2166], ["Ga", 0.6667, 0.3333, 0.2166], ["Ga", 0.8333, 0.6667, 0.2166], ["Ga", 0.8333, 0.1667, 0.2166], ["N", 0.1667, 0.6667, 0.23], ["N", 0.3333, 1.0, 0.23], ["N", 0.1667, 0.1667, 0.23], ["N", 0.3333, 0.5, 0.23], ["N", 0.5, 0.8333, 0.23], ["N", 0.5, 0.3333, 0.23], ["N", 0.6667, 0.6667, 0.23], ["N", 0.8333, 1.0, 0.23], ["N", 0.6667, 0.1667, 0.23], ["N", 0.8333, 0.5, 0.23], ["N", 0.0, 0.8333, 0.23], ["N", 1.0, 0.3333, 0.23], ["H", 0.3333, 1.0, 0.2513], ["H", 0.1667, 0.1667, 0.2513], ["H", 0.3333, 0.5, 0.2513], ["H", 0.5, 0.8333, 0.2513], ["H", 0.6667, 0.6667, 0.2513], ["H", 0.6667, 0.1667, 0.2513], ["H", 0.8333, 0.5, 0.2513], ["H", 0.0, 0.8333, 0.2513], ["H", 1.0, 0.3333, 0.2513], ["O", 0.8238, 0.1463, 0.6231], ["N", 0.1756, 0.3044, 0.7411], ["O", 0.6138, 0.9034, 0.6787], ["O", 0.1634, 0.3255, 0.6245], ["O", 0.6567, 0.0173, 0.9131], ["N", 0.7414, 0.3694, 0.9103], ["Y", 0.3148, 0.9096, 0.7063], ["Y", 0.4125, 0.325, 0.921], ["N", 0.6488, 0.0503, 0.7964], ["Y", 0.6783, 0.0732, 0.7053], ["O", 0.974, 0.9857, 0.6234], ["N", 0.9693, 0.1849, 0.8507], ["Hf", 0.8381, 0.0231, 0.9409], ["O", 0.7684, 0.6109, 0.7959], ["N", 0.0229, 0.4938, 0.9571], ["N", 0.4705, 0.402, 0.7349], ["O", 0.8064, 0.8753, 0.9116], ["Y", 0.4071, 0.291, 0.828], ["O", 0.8236, 0.0814, 0.7362], ["Y", 0.639, 0.7075, 0.8127], ["Y", 0.9838, 0.3107, 0.645], ["O", 0.2799, 0.4006, 0.9052], ["O", 0.2949, 0.604, 0.7546], ["Hf", 0.0991, 0.3324, 0.8809], ["Y", 0.6617, 0.4636, 0.7594], ["Y", 0.1797, 0.6665, 0.8724], ["O", 0.3934, 0.0385, 0.912], ["Y", 0.7065, 0.5338, 0.6483], ["O", 0.6483, 0.2756, 0.7336], ["N", 0.4822, 0.2741, 0.7863], ["Hf", 0.2969, 0.2267, 0.7621], ["O", 0.8282, 0.6597, 0.9594], ["O", 0.9461, 0.1872, 0.7902], ["Y", 0.0557, 0.0999, 0.816], ["O", 0.2438, 0.3032, 0.7997], ["O", 0.4867, 0.2719, 0.8724], ["O", 0.2723, 0.7336, 0.6787], ["N", 0.541, 0.36, 0.6716], ["O", 0.6273, 0.8101, 0.6223], ["Y", 0.7837, 0.0009, 0.8773], ["Y", 0.3479, 0.362, 0.6515], ["Hf", 0.4384, 0.7859, 0.7693], ["O", 0.1307, 0.8664, 0.68], ["O", 0.6735, 0.8581, 0.9619], ["O", 0.4846, 0.9857, 0.624], ["Y", 0.0054, 0.6709, 0.9352], ["O", 0.9398, 0.1888, 0.9111], ["Hf", 0.9218, 0.5791, 0.811], ["O", 0.9827, 0.926, 0.7271], ["O", 0.5775, 0.5487, 0.901], ["O", 0.2003, 0.1235, 0.9077], ["O", 0.3387, 0.1674, 0.6247], ["O", 0.063, 0.7061, 0.838], ["Hf", 0.1203, 0.6839, 0.6495], ["Y", 0.5291, 0.1743, 0.6435], ["O", 0.8357, 0.1873, 0.9619], ["O", 0.1305, 0.0351, 0.7748], ["Y", 0.029, 0.1334, 0.7125], ["Y", 0.5929, 0.1555, 0.8927], ["O", 0.4864, 0.932, 0.7367], ["Hf", 0.2164, 0.8857, 0.817], ["O", 0.5201, 0.5108, 0.6237], ["Y", 0.4394, 0.8957, 0.9368], ["O", 0.3666, 0.5315, 0.677], ["N", 0.0007, 0.0211, 0.9606], ["O", 0.7876, 0.7546, 0.6676], ["O", 0.3269, 0.192, 0.9613], ["Hf", 0.7795, 0.0104, 0.7741], ["O", 0.3414, 0.1016, 0.7339], ["Y", 0.9168, 0.742, 0.6984], ["O", 0.3551, 0.6998, 0.9036], ["Y", 0.347, 0.4956, 0.7211], ["O", 0.521, 0.0549, 0.9657], ["N", 0.3416, 0.8824, 0.8496], ["O", 0.6893, 0.3571, 0.622], ["Y", 0.6858, 0.4688, 0.8737], ["N", 0.0528, 0.4683, 0.9008], ["O", 0.4887, 0.088, 0.6873], ["Hf", 0.525, 0.9174, 0.8322], ["O", 0.3598, 0.9066, 0.788], ["O", 0.9286, 0.5911, 0.6687], ["O", 0.8887, 0.1582, 0.6805], ["O", 0.5415, 0.5189, 0.8404], ["O", 0.6653, 0.0981, 0.8545], ["Y", 0.5153, 0.1085, 0.7682], ["N", 0.2176, 0.0548, 0.834], ["Y", 0.6702, 0.6831, 0.938], ["Y", 0.2431, 0.9968, 0.8789], ["O", 0.4806, 0.4948, 0.9573], ["O", 0.9641, 0.4427, 0.7942], ["O", 0.1346, 0.8276, 0.6227], ["O", 0.008, 0.5014, 0.6247], ["O", 0.8639, 0.9022, 0.7951], ["Y", 0.7879, 0.9472, 0.6497], ["O", 0.3597, 0.7005, 0.963], ["O", 0.7992, 0.4297, 0.8388], ["O", 0.2833, 0.671, 0.6239], ["O", 0.2316, 0.4989, 0.8562], ["N", 0.6243, 0.8203, 0.8509], ["Y", 0.8314, 0.2435, 0.8241], ["O", 0.0597, 0.7596, 0.7859], ["O", 0.1013, 0.7878, 0.8969], ["N", 0.1742, 0.8492, 0.9578], ["O", 0.6257, 0.7974, 0.7666], ["O", 0.445, 0.7286, 0.8085], ["Hf", 0.4943, 0.2649, 0.7091], ["Y", 0.1465, 0.0115, 0.6472], ["Y", 0.2389, 0.5356, 0.9346], ["O", 0.8459, 0.6557, 0.741], ["Hf", 0.1702, 0.0246, 0.9438], ["O", 0.1825, 0.1774, 0.6777], ["Y", 0.449, 0.7331, 0.6539], ["Hf", 0.892, 0.3382, 0.9288], ["Y", 0.4523, 0.6088, 0.8727], ["Y", 0.1313, 0.3985, 0.7786], ["Hf", 0.9559, 0.8355, 0.7655]]}, "structure_after_r2scan": {"lattice_angstrom": [[9.567, 5.524, 0.0], [-9.567, 5.524, 0.0], [0.0, 0.0, 47.952]], "sites_fractional": [["Ga", 0.003, 0.4981, 0.5863], ["Ga", 0.1651, 0.83, 0.5842], ["Ga", 0.9948, 0.9995, 0.5852], ["Ga", 0.1676, 0.3313, 0.5863], ["Ga", 0.3263, 0.665, 0.5866], ["Ga", 0.3343, 0.1641, 0.5854], ["Ga", 0.5012, 0.4998, 0.5867], ["Ga", 0.6588, 0.8289, 0.585], ["Ga", 0.4948, 0.9908, 0.5859], ["Ga", 0.6692, 0.3341, 0.5841], ["Ga", 0.8347, 0.668, 0.5764], ["Ga", 0.8268, 0.1601, 0.5856], ["N", 0.1624, 0.664, 0.5711], ["N", 0.3304, 0.9971, 0.5716], ["N", 0.1664, 0.1641, 0.5723], ["N", 0.3337, 0.5, 0.573], ["N", 0.4935, 0.8267, 0.5711], ["N", 0.4997, 0.3326, 0.572], ["N", 0.6654, 0.6647, 0.5711], ["N", 0.8278, 0.9951, 0.5715], ["N", 0.6629, 0.1633, 0.5718], ["N", 0.8376, 0.5009, 0.5713], ["N", 0.0008, 0.8361, 0.5708], ["N", 0.998, 0.3291, 0.5726], ["Ga", 0.1666, 0.6662, 0.531], ["Ga", 0.3338, 0.0002, 0.5312], ["Ga", 0.1672, 0.167, 0.5315], ["Ga", 0.3331, 0.5004, 0.532], ["Ga", 0.4984, 0.8325, 0.5312], ["Ga", 0.4994, 0.3332, 0.5314], ["Ga", 0.6639, 0.6665, 0.5302], ["Ga", 0.8324, 0.9996, 0.5312], ["Ga", 0.6659, 0.1652, 0.5314], ["Ga", 0.8344, 0.498, 0.5301], ["Ga", 0.0026, 0.8363, 0.5299], ["Ga", 0.9999, 0.3324, 0.5318], ["N", 0.0, 0.5, 0.5176], ["N", 0.1667, 0.8333, 0.5176], ["N", 0.0, 0.0, 0.5176], ["N", 0.1667, 0.3333, 0.5176], ["N", 0.3333, 0.6667, 0.5176], ["N", 0.3333, 0.1667, 0.5176], ["N", 0.5, 0.5, 0.5176], ["N", 0.6667, 0.8333, 0.5176], ["N", 0.5, 0.0, 0.5176], ["N", 0.6667, 0.3333, 0.5176], ["N", 0.8333, 0.6667, 0.5176], ["N", 0.8333, 0.1667, 0.5176], ["Ga", 0.0, 0.5, 0.4768], ["Ga", 0.1667, 0.8333, 0.4768], ["Ga", 0.0, 0.0, 0.4768], ["Ga", 0.1667, 0.3333, 0.4768], ["Ga", 0.3333, 0.6667, 0.4768], ["Ga", 0.3333, 0.1667, 0.4768], ["Ga", 0.5, 0.5, 0.4768], ["Ga", 0.6667, 0.8333, 0.4768], ["Ga", 0.5, 0.0, 0.4768], ["Ga", 0.6667, 0.3333, 0.4768], ["Ga", 0.8333, 0.6667, 0.4768], ["Ga", 0.8333, 0.1667, 0.4768], ["N", 0.1667, 0.6667, 0.4634], ["N", 0.3333, 1.0, 0.4634], ["N", 0.1667, 0.1667, 0.4634], ["N", 0.3333, 0.5, 0.4634], ["N", 0.5, 0.8333, 0.4634], ["N", 0.5, 0.3333, 0.4634], ["N", 0.6667, 0.6667, 0.4634], ["N", 0.8333, 1.0, 0.4634], ["N", 0.6667, 0.1667, 0.4634], ["N", 0.8333, 0.5, 0.4634], ["N", 0.0, 0.8333, 0.4634], ["N", 1.0, 0.3333, 0.4634], ["Ga", 0.1667, 0.6667, 0.4226], ["Ga", 0.3333, 1.0, 0.4226], ["Ga", 0.1667, 0.1667, 0.4226], ["Ga", 0.3333, 0.5, 0.4226], ["Ga", 0.5, 0.8333, 0.4226], ["Ga", 0.5, 0.3333, 0.4226], ["Ga", 0.6667, 0.6667, 0.4226], ["Ga", 0.8333, 1.0, 0.4226], ["Ga", 0.6667, 0.1667, 0.4226], ["Ga", 0.8333, 0.5, 0.4226], ["Ga", 0.0, 0.8333, 0.4226], ["Ga", 1.0, 0.3333, 0.4226], ["N", 0.0, 0.5, 0.4093], ["N", 0.1667, 0.8333, 0.4093], ["N", 0.0, 0.0, 0.4093], ["N", 0.1667, 0.3333, 0.4093], ["N", 0.3333, 0.6667, 0.4093], ["N", 0.3333, 0.1667, 0.4093], ["N", 0.5, 0.5, 0.4093], ["N", 0.6667, 0.8333, 0.4093], ["N", 0.5, 0.0, 0.4093], ["N", 0.6667, 0.3333, 0.4093], ["N", 0.8333, 0.6667, 0.4093], ["N", 0.8333, 0.1667, 0.4093], ["Ga", 0.0, 0.5, 0.3685], ["Ga", 0.1667, 0.8333, 0.3685], ["Ga", 0.0, 0.0, 0.3685], ["Ga", 0.1667, 0.3333, 0.3685], ["Ga", 0.3333, 0.6667, 0.3685], ["Ga", 0.3333, 0.1667, 0.3685], ["Ga", 0.5, 0.5, 0.3685], ["Ga", 0.6667, 0.8333, 0.3685], ["Ga", 0.5, 0.0, 0.3685], ["Ga", 0.6667, 0.3333, 0.3685], ["Ga", 0.8333, 0.6667, 0.3685], ["Ga", 0.8333, 0.1667, 0.3685], ["N", 0.1667, 0.6667, 0.3551], ["N", 0.3333, 1.0, 0.3551], ["N", 0.1667, 0.1667, 0.3551], ["N", 0.3333, 0.5, 0.3551], ["N", 0.5, 0.8333, 0.3551], ["N", 0.5, 0.3333, 0.3551], ["N", 0.6667, 0.6667, 0.3551], ["N", 0.8333, 1.0, 0.3551], ["N", 0.6667, 0.1667, 0.3551], ["N", 0.8333, 0.5, 0.3551], ["N", 0.0, 0.8333, 0.3551], ["N", 1.0, 0.3333, 0.3551], ["H", 0.3333, 1.0, 0.3339], ["H", 0.1667, 0.1667, 0.3339], ["H", 0.3333, 0.5, 0.3339], ["H", 0.5, 0.8333, 0.3339], ["H", 0.6667, 0.6667, 0.3339], ["H", 0.6667, 0.1667, 0.3339], ["H", 0.8333, 0.5, 0.3339], ["H", 0.0, 0.8333, 0.3339], ["H", 1.0, 0.3333, 0.3339], ["Ga", 0.0111, 0.501, 0.9962], ["Ga", 0.1691, 0.8364, 0.9977], ["Ga", 0.9991, 0.0005, 0.9999], ["Ga", 0.1662, 0.3315, 0.0072], ["Ga", 0.3365, 0.6767, 0.0002], ["Ga", 0.3388, 0.1686, 0.9996], ["Ga", 0.4977, 0.5005, 0.9961], ["Ga", 0.6661, 0.8371, 0.0001], ["Ga", 0.5029, 0.0053, 0.0011], ["Ga", 0.6715, 0.3355, 0.0061], ["Ga", 0.8378, 0.6687, 0.9985], ["Ga", 0.8342, 0.1694, 0.9998], ["N", 0.1674, 0.6693, 0.0132], ["N", 0.334, 0.0032, 0.0139], ["N", 0.1715, 0.1675, 0.0142], ["N", 0.3348, 0.5025, 0.0124], ["N", 0.5033, 0.8376, 0.0146], ["N", 0.5036, 0.3384, 0.0123], ["N", 0.6658, 0.6655, 0.0114], ["N", 0.8333, 0.0029, 0.0137], ["N", 0.6728, 0.1718, 0.0151], ["N", 0.8411, 0.5025, 0.0122], ["N", 0.9996, 0.8339, 0.0133], ["N", 0.0007, 0.3339, 0.014], ["Ga", 0.1664, 0.6676, 0.0533], ["Ga", 0.3324, 0.9993, 0.0538], ["Ga", 0.1668, 0.1646, 0.0548], ["Ga", 0.3356, 0.5026, 0.0541], ["Ga", 0.5007, 0.8341, 0.0544], ["Ga", 0.4989, 0.3341, 0.0541], ["Ga", 0.6669, 0.6667, 0.0528], ["Ga", 0.8332, 0.0002, 0.0539], ["Ga", 0.6672, 0.1657, 0.0552], ["Ga", 0.8368, 0.5026, 0.0538], ["Ga", 0.0004, 0.8332, 0.0535], ["Ga", 0.9981, 0.3338, 0.0546], ["N", 0.0, 0.5, 0.0675], ["N", 0.1667, 0.8333, 0.0675], ["N", 0.0, 0.0, 0.0675], ["N", 0.1667, 0.3333, 0.0675], ["N", 0.3333, 0.6667, 0.0675], ["N", 0.3333, 0.1667, 0.0675], ["N", 0.5, 0.5, 0.0675], ["N", 0.6667, 0.8333, 0.0675], ["N", 0.5, 0.0, 0.0675], ["N", 0.6667, 0.3333, 0.0675], ["N", 0.8333, 0.6667, 0.0675], ["N", 0.8333, 0.1667, 0.0675], ["Ga", 0.0, 0.5, 0.1083], ["Ga", 0.1667, 0.8333, 0.1083], ["Ga", 0.0, 0.0, 0.1083], ["Ga", 0.1667, 0.3333, 0.1083], ["Ga", 0.3333, 0.6667, 0.1083], ["Ga", 0.3333, 0.1667, 0.1083], ["Ga", 0.5, 0.5, 0.1083], ["Ga", 0.6667, 0.8333, 0.1083], ["Ga", 0.5, 0.0, 0.1083], ["Ga", 0.6667, 0.3333, 0.1083], ["Ga", 0.8333, 0.6667, 0.1083], ["Ga", 0.8333, 0.1667, 0.1083], ["N", 0.1667, 0.6667, 0.1217], ["N", 0.3333, 1.0, 0.1217], ["N", 0.1667, 0.1667, 0.1217], ["N", 0.3333, 0.5, 0.1217], ["N", 0.5, 0.8333, 0.1217], ["N", 0.5, 0.3333, 0.1217], ["N", 0.6667, 0.6667, 0.1217], ["N", 0.8333, 1.0, 0.1217], ["N", 0.6667, 0.1667, 0.1217], ["N", 0.8333, 0.5, 0.1217], ["N", 0.0, 0.8333, 0.1217], ["N", 1.0, 0.3333, 0.1217], ["Ga", 0.1667, 0.6667, 0.1625], ["Ga", 0.3333, 1.0, 0.1625], ["Ga", 0.1667, 0.1667, 0.1625], ["Ga", 0.3333, 0.5, 0.1625], ["Ga", 0.5, 0.8333, 0.1625], ["Ga", 0.5, 0.3333, 0.1625], ["Ga", 0.6667, 0.6667, 0.1625], ["Ga", 0.8333, 1.0, 0.1625], ["Ga", 0.6667, 0.1667, 0.1625], ["Ga", 0.8333, 0.5, 0.1625], ["Ga", 0.0, 0.8333, 0.1625], ["Ga", 1.0, 0.3333, 0.1625], ["N", 0.0, 0.5, 0.1758], ["N", 0.1667, 0.8333, 0.1758], ["N", 0.0, 0.0, 0.1758], ["N", 0.1667, 0.3333, 0.1758], ["N", 0.3333, 0.6667, 0.1758], ["N", 0.3333, 0.1667, 0.1758], ["N", 0.5, 0.5, 0.1758], ["N", 0.6667, 0.8333, 0.1758], ["N", 0.5, 0.0, 0.1758], ["N", 0.6667, 0.3333, 0.1758], ["N", 0.8333, 0.6667, 0.1758], ["N", 0.8333, 0.1667, 0.1758], ["Ga", 0.0, 0.5, 0.2166], ["Ga", 0.1667, 0.8333, 0.2166], ["Ga", 0.0, 0.0, 0.2166], ["Ga", 0.1667, 0.3333, 0.2166], ["Ga", 0.3333, 0.6667, 0.2166], ["Ga", 0.3333, 0.1667, 0.2166], ["Ga", 0.5, 0.5, 0.2166], ["Ga", 0.6667, 0.8333, 0.2166], ["Ga", 0.5, 0.0, 0.2166], ["Ga", 0.6667, 0.3333, 0.2166], ["Ga", 0.8333, 0.6667, 0.2166], ["Ga", 0.8333, 0.1667, 0.2166], ["N", 0.1667, 0.6667, 0.23], ["N", 0.3333, 1.0, 0.23], ["N", 0.1667, 0.1667, 0.23], ["N", 0.3333, 0.5, 0.23], ["N", 0.5, 0.8333, 0.23], ["N", 0.5, 0.3333, 0.23], ["N", 0.6667, 0.6667, 0.23], ["N", 0.8333, 1.0, 0.23], ["N", 0.6667, 0.1667, 0.23], ["N", 0.8333, 0.5, 0.23], ["N", 0.0, 0.8333, 0.23], ["N", 1.0, 0.3333, 0.23], ["H", 0.3333, 1.0, 0.2513], ["H", 0.1667, 0.1667, 0.2513], ["H", 0.3333, 0.5, 0.2513], ["H", 0.5, 0.8333, 0.2513], ["H", 0.6667, 0.6667, 0.2513], ["H", 0.6667, 0.1667, 0.2513], ["H", 0.8333, 0.5, 0.2513], ["H", 0.0, 0.8333, 0.2513], ["H", 1.0, 0.3333, 0.2513], ["O", 0.8251, 0.1457, 0.6238], ["N", 0.197, 0.2871, 0.7416], ["O", 0.62, 0.8898, 0.6786], ["O", 0.1692, 0.3215, 0.6247], ["O", 0.6715, 0.0012, 0.9125], ["N", 0.7639, 0.3587, 0.9095], ["Y", 0.3319, 0.8987, 0.7055], ["Y", 0.4341, 0.3033, 0.9193], ["N", 0.6734, 0.0329, 0.7961], ["Y", 0.6917, 0.0617, 0.7057], ["O", 0.9815, 0.9844, 0.6232], ["N", 0.9911, 0.1651, 0.8512], ["Hf", 0.8417, 0.0151, 0.9405], ["O", 0.7965, 0.5994, 0.7956], ["N", 0.0368, 0.4899, 0.9577], ["N", 0.4944, 0.3883, 0.7364], ["O", 0.8242, 0.8634, 0.9129], ["Y", 0.4295, 0.273, 0.8279], ["O", 0.8383, 0.0727, 0.7364], ["Y", 0.6607, 0.6907, 0.8126], ["Y", 0.9905, 0.3043, 0.6459], ["O", 0.306, 0.3857, 0.9047], ["O", 0.3185, 0.5863, 0.7552], ["Hf", 0.1224, 0.3122, 0.8819], ["Y", 0.687, 0.4449, 0.7597], ["Y", 0.2023, 0.6466, 0.8733], ["O", 0.4225, 0.0403, 0.9118], ["Y", 0.713, 0.5274, 0.6491], ["O", 0.6683, 0.2581, 0.7328], ["N", 0.5043, 0.2539, 0.7865], ["Hf", 0.3174, 0.2083, 0.7625], ["O", 0.8333, 0.6498, 0.9599], ["O", 0.9707, 0.1702, 0.7904], ["Y", 0.0782, 0.0812, 0.8165], ["O", 0.2669, 0.284, 0.8], ["O", 0.5098, 0.2608, 0.8728], ["O", 0.2811, 0.721, 0.6781], ["N", 0.5482, 0.35, 0.672], ["O", 0.6347, 0.807, 0.6223], ["Y", 0.805, 0.9841, 0.8768], ["Y", 0.3525, 0.3495, 0.6519], ["Hf", 0.4616, 0.7697, 0.7691], ["O", 0.1435, 0.857, 0.6797], ["O", 0.6764, 0.8482, 0.9615], ["O", 0.4833, 0.9794, 0.6232], ["Y", 0.0193, 0.6643, 0.9362], ["O", 0.9516, 0.174, 0.9109], ["Hf", 0.9458, 0.562, 0.8115], ["O", 0.9902, 0.9118, 0.729], ["O", 0.5985, 0.531, 0.9015], ["O", 0.2131, 0.1092, 0.9063], ["O", 0.344, 0.1605, 0.6248], ["O", 0.0853, 0.6871, 0.839], ["Hf", 0.1292, 0.6779, 0.6495], ["Y", 0.5411, 0.1683, 0.6433], ["O", 0.8436, 0.1814, 0.9616], ["O", 0.1523, 0.0148, 0.7752], ["Y", 0.0409, 0.1203, 0.7134], ["Y", 0.6182, 0.1454, 0.8909], ["O", 0.4984, 0.9151, 0.7364], ["Hf", 0.2392, 0.8675, 0.8179], ["O", 0.5237, 0.5079, 0.6246], ["Y", 0.4602, 0.8868, 0.9353], ["O", 0.3735, 0.5175, 0.6778], ["N", 0.0084, 0.0263, 0.9616], ["O", 0.8044, 0.7522, 0.6674], ["O", 0.333, 0.1851, 0.961], ["Hf", 0.8042, 0.9946, 0.7739], ["O", 0.3585, 0.0881, 0.7329], ["Y", 0.93, 0.733, 0.699], ["O", 0.3847, 0.6827, 0.9044], ["Y", 0.3683, 0.4792, 0.7218], ["O", 0.5308, 0.0412, 0.9653], ["N", 0.3639, 0.8634, 0.8505], ["O", 0.6936, 0.3556, 0.6217], ["Y", 0.709, 0.4583, 0.873], ["N", 0.0834, 0.4523, 0.9022], ["O", 0.5051, 0.0789, 0.6865], ["Hf", 0.5461, 0.8989, 0.8319], ["O", 0.3858, 0.8905, 0.7895], ["O", 0.9374, 0.5818, 0.6689], ["O", 0.8971, 0.1467, 0.6805], ["O", 0.5656, 0.5021, 0.8404], ["O", 0.6878, 0.08, 0.8537], ["Y", 0.5369, 0.0894, 0.7685], ["N", 0.2409, 0.0368, 0.8349], ["Y", 0.6782, 0.6728, 0.9374], ["Y", 0.2639, 0.9781, 0.8798], ["O", 0.4793, 0.4936, 0.9574], ["O", 0.9888, 0.4265, 0.7947], ["O", 0.1345, 0.8175, 0.6223], ["O", 0.0143, 0.4948, 0.6248], ["O", 0.8848, 0.8843, 0.7961], ["Y", 0.796, 0.9411, 0.65], ["O", 0.3607, 0.698, 0.9629], ["O", 0.8204, 0.4118, 0.839], ["O", 0.2907, 0.6658, 0.624], ["O", 0.2497, 0.4778, 0.8564], ["N", 0.6445, 0.8016, 0.851], ["Y", 0.856, 0.2263, 0.8241], ["O", 0.0832, 0.7424, 0.7868], ["O", 0.1276, 0.7699, 0.898], ["N", 0.1695, 0.8495, 0.959], ["O", 0.6487, 0.7825, 0.7659], ["O", 0.4681, 0.7107, 0.808], ["Hf", 0.5134, 0.253, 0.7095], ["Y", 0.1516, 0.0009, 0.6471], ["Y", 0.2684, 0.5219, 0.9355], ["O", 0.8703, 0.6383, 0.7409], ["Hf", 0.1698, 0.0216, 0.9439], ["O", 0.1856, 0.1652, 0.6771], ["Y", 0.456, 0.7162, 0.6541], ["Hf", 0.9143, 0.3327, 0.9284], ["Y", 0.4707, 0.5868, 0.8725], ["Y", 0.1554, 0.3819, 0.7794], ["Hf", 0.9748, 0.8151, 0.7668]]}, "definitions": "The barrier for holes is the channel's valence edge less the insulator's, and that for electrons is the insulator's conduction edge less the channel's. By our own rule, the glass's valence edge passes over one filled level for every 20 anions, which in oxides usually puts it 0.2 to 0.7 eV under the highest, and with nitrogen can put it further. Its conduction edge passes over up to as many empty levels that are spread over fewer than ten atoms.", "run_times": ["r²SCAN and HSE06 on the channel's crystal (4 atoms): 11 s on 16 vCPUs (Intel Xeon).", "melt, quench and vibrations of the glass with PET-MAD, 6 runs (100 atoms): 1,545 to 2,049 s each on 4 vCPUs (AMD EPYC).", "r²SCAN relaxation of the glass in the DFT code, 6 runs (100 atoms): 131 to 316 s each on 16 vCPUs (AMD EPYC, Intel Xeon).", "levels of the glass in the DFT code, once with HSE06 and twice with dielectric-dependent PBE0, 6 runs (100 atoms): 417 to 570 s each on 16 vCPUs (Intel Xeon).", "melt and quench of the insulator on the channel with PET-MAD, 10 runs (284 atoms): 1,032 to 2,130 s each on 16 vCPUs (AMD EPYC, Intel Xeon).", "r²SCAN relaxation of the stack in the DFT code, 10 runs (374 atoms): 495 to 1,016 s each on 16 vCPUs (AMD EPYC, Intel Xeon)."]}